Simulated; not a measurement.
{"formula": "TlAsSe2", "space_group": "P2_1/c", "property": "relaxed structure and ground state", "method": {"name": "revPBE+D3", "program": "dft", "in_general": "The crystal is relaxed with density functional theory in a plane-wave PAW code, using revPBE+D3, with spin. That is revPBE, a GGA functional, with the D3(BJ) correction for dispersion forces. DFT starts from a learned potential's guess (PET-MAD or PET-OMat) where that lies near the starting structure, and from the starting structure too where the guess goes far. A few collinear magnetic orders are tried wherever a moment survives, and the relaxation keeps the starting symmetry unless such an order lowers it. All this is at 0 K, for perfectly ordered crystals, without zero-point energy, spin–orbit coupling or a Hubbard U.", "caveats": ["Spin–orbit coupling, which is left out, may narrow or close this gap. In our tests on 202 insulators with thallium, pooled over methods from PBE and r²SCAN to hybrids and G₀W₀, it took 0.15 eV off the gap in the median, and up to 1.0."]}, "structure": {"cell": {"a": 6.183, "b": 23.27, "c": 12.105, "beta": 106.25}, "sites": [["Tl", "4e", 0.0517, 0.1814, 0.2799], ["Tl", "4e", 0.1347, 0.5661, 0.6046], ["Tl", "4e", 0.144, 0.0716, 0.6112], ["Tl", "4e", 0.3272, 0.1776, 0.9961], ["As", "4e", 0.2215, 0.6993, 0.0002], ["As", "4e", 0.3894, 0.6884, 0.7381], ["As", "4e", 0.4119, 0.5562, 0.3677], ["As", "4e", 0.4181, 0.0581, 0.3945], ["Se", "4e", 0.0158, 0.6834, 0.7691], ["Se", "4e", 0.1556, 0.6995, 0.4848], ["Se", "4e", 0.2108, 0.0655, 0.1629], ["Se", "4e", 0.2225, 0.5668, 0.1537], ["Se", "4e", 0.3486, 0.0447, 0.8742], ["Se", "4e", 0.3487, 0.5439, 0.8837], ["Se", "4e", 0.4156, 0.1877, 0.5465], ["Se", "4e", 0.4523, 0.7101, 0.2248]], "relaxed_in": "revPBE+D3", "starting_structure": "a measured one from the Crystallography Open Database", "before_relaxation": {"space_group": "P2_1/c", "cell": {"a": 6.243, "b": 23.633, "c": 12.356, "beta": 106.66}, "sites": [["Tl", "4e", 0.0498, 0.1782, 0.2779], ["Tl", "4e", 0.1452, 0.5642, 0.6038], ["Tl", "4e", 0.152, 0.0743, 0.6166], ["Tl", "4e", 0.3366, 0.1716, 0.9951], ["As", "4e", 0.2152, 0.7027, 0.0051], ["As", "4e", 0.3765, 0.6894, 0.7474], ["As", "4e", 0.4101, 0.554, 0.3598], ["As", "4e", 0.4202, 0.0562, 0.3914], ["Se", "4e", 0.0105, 0.6903, 0.7627], ["Se", "4e", 0.1473, 0.6957, 0.4812], ["Se", "4e", 0.2256, 0.065, 0.1639], ["Se", "4e", 0.2292, 0.5674, 0.1479], ["Se", "4e", 0.3398, 0.0442, 0.8714], ["Se", "4e", 0.345, 0.5416, 0.885], ["Se", "4e", 0.4364, 0.1938, 0.5487], ["Se", "4e", 0.4432, 0.7148, 0.2196]]}}, "values": {"volume_Å3_per_atom": 26.13, "density_g_per_cm3": 6.95, "formation_energy_eV_per_atom": -0.216, "band_gap_eV": 0.77, "least_direct_gap_eV": 0.81, "magnetic_order": "none"}, "measured": ["Measured at an unlisted temperature: a = 6.243 Å, b = 23.633 Å, c = 12.356 Å and β = 106.66° (Wacker and Kutoglu, Zeitschrift für Kristallographie - New Crystal Structures, 2003; COD 8100311). The relaxed volume is 4.3% smaller. In the measured cell, the relaxed fractional coordinates put every atom within 0.20 Å of its measured place. One As atom's 3 nearest Se in the measured crystal lie at a mean of 2.38 Å, and in the relaxed one the same atoms lie at a mean of 2.47 Å. Either the calculation or the measurement may be at fault, since published coordinates are often much less sure than the cell."], "notes_on_the_results": {"notes": ["Relaxed TlAsSe₂: space group P2_1/c, 64 atoms in the primitive cell, 26.13 Å³ per atom, 6.95 g/cm³", "Neighbours: Tl1 has 7 Se at 3.13 to 3.38 Å. Tl2 and Tl4 have 7 Se at 3.10 to 3.57 Å, 2 As at 3.43 to 3.74 Å and 1 Tl at 3.80 Å [1 more As at 3.94 to 3.99 Å]. Tl3 has 7 Se at 3.13 to 3.39 Å and 1 As at 3.51 Å [1 more As at 3.75 Å]. As1 has 4 Se at 2.39 to 2.75 Å. As2 and As3 have 3 Se at 2.39 to 2.55 Å and 1 Tl at 3.43 to 3.44 Å. As4 has 4 Se at 2.41 to 2.74 Å and 1 Tl at 3.51 Å. Se1 has 2 As at 2.44 and 2.75 Å (88° apart) and 4 Tl at 3.21 to 3.57 Å. Se2 and Se5 have 1 As at 2.39 Å and 4 Tl at 3.10 to 3.44 Å. Se3 has 2 As at 2.47 and 2.74 Å (88° apart) and 4 Tl at 3.15 to 3.49 Å. Se4, Se6 and Se7 have 2 As at 2.41 to 2.69 Å (92 to 93° apart) and 3 Tl at 3.13 to 3.39 Å. Se8 has 2 As at 2.41 and 2.71 Å (96° apart) and 3 Tl (1 at 3.15, 1 at 3.17 and 1 at 3.36 Å).", "DFT ends in this structure from the starting structure. From a learned potential's guess it ends with 16 of the 64 atoms over 0.15 Å from their places here, by up to 0.20 Å for Se, in a cell that is strained by up to 6%. That is 60 meV lower for all 64 atoms together.", "Formation energy: −0.216 eV per atom, from hcp Tl (space group P6_3/mmc), grey As (space group R-3m) and trigonal Se (space group P3_121).", "Magnetism: no moments survive from a start with parallel spins.", "Band gap (revPBE+D3): 0.77 eV, indirect, from a point near k = (0.46, 0.08, −0.38) to a point near k = (0.45, 0, 0.25). At their nearest, the two edges' k-points lie 0.13 Å⁻¹ apart. The least direct gap is 0.81 eV, at a point near k = (0.46, 0.01, −0.41). Spin–orbit coupling, which is left out, may narrow or close this gap. In our tests on 202 insulators with thallium, pooled over methods from PBE and r²SCAN to hybrids and G₀W₀, it took 0.15 eV off the gap in the median, and up to 1.0. Here k is in the reciprocal axes of the conventional cell."]}, "run_times": {"this_calculation": ["The learned potential PET-MAD, first guess at the structure, which DFT may not use (64 atoms): 17 s on 4 vCPUs (Intel Xeon).", "revPBE+D3 single point, 2 runs (64 atoms, 8 k-points, spin-polarised): 48 to 70 s each on 16 vCPUs (Intel Xeon).", "revPBE+D3 relaxation, 5 runs (64 atoms): from 91 s (8 k-points, 9 steps) to 5.3 min (24 k-points, 16 steps) on 16 vCPUs, summing to 15 min.", "revPBE+D3 single point with band energies, 3 runs (64 atoms, 16 k-points): from 81 s (bands at 27 k-points) to 4.0 min (bands at 58 k-points) on 16 vCPUs, summing to 9.1 min.", "s-dftd3, D3 dispersion energies at several volumes (64 atoms): 1 s on 4 vCPUs (Intel Xeon).", "Together these used 7.1 vCPU-hours."]}}